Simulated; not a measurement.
{"formula": "Zr6CoAl2", "space_group": "P-62m", "property": "magnetic moments under pressure", "method": {"name": "r²SCAN, from cells of slightly less and more volume with the shape and atoms relaxed, at 0 K", "program": "dft", "known_error": "In our tests of r²SCAN on three strongly magnetic metals, the net moment's fall with pressure was within 12% of the measured one in two of them, but three times too small in YFe₂, and in 29 crystals whose d ln m/d ln V was 1 or more, another meta-GGA found no magnetic order in half, and typically differed by a factor of two in the rest."}, "notes": ["The remaining notes are on the crystal's structure and ground state.", "r²SCAN puts the magnetic metals Cr, Fe and Co too low in energy beside many of their compounds, so one that has been made can seem unstable, most of all where that element is among its competing phases."], "caution": "The crystal's structure or ground state is in some doubt; see the notes after the results.", "values": {"log_moment_slope_with_log_volume": 4.93, "hydrostatic_bulk_modulus_GPa": 109}, "structure": {"cell": {"a": 7.927, "c": 3.337}, "sites": [["Zr", "3f", 0.4018, 0, 0], ["Zr", "3g", 0.7519, 0, 0.5], ["Co", "1a", 0, 0, 0], ["Al", "2d", "1/3", "2/3", 0.5]], "relaxed_in": "r²SCAN", "starting_structure": "a calculated one from the Materials Project"}, "ground_state": {"method": "r²SCAN", "program": "dft", "energy_above_hull_meV_per_atom": 9, "magnetic_order": "ferromagnetic", "kind_of_order_is_decided_in_this_method": false}, "notes_on_the_results": {"notes": ["With 2% less and more volume (steps of 0.02 in ln V), and the shape and atoms relaxed, in the same magnetic order, the pressure changes by +2.24 and −2.10 GPa, which is a bulk modulus of 109 GPa. Each 1% of volume changes a by 0.32% and c by 0.36%.", "The integral of the spin density's size, which is 0.14 μB per atom, changes by −11.22% when squeezed and by +8.50% when stretched, so d ln m/d ln V is 4.93. The net moment changes by −0.133 and +0.098 μB per formula unit.", "The remaining notes are on the crystal's structure and ground state.", "The magnetic order is undecided, since the lowest states are too close to rank with confidence. DFT often gives a metal weak moments that the real one lacks, so this one's may not be real."]}, "run_times": {"this_property": ["r²SCAN relaxation in a fixed cell, 5 runs (9 atoms, 735 k-points, spin-polarised): from 24 s (1 step) to 1.7 min (3 steps) on 16 vCPUs, summing to 4.6 min."]}}